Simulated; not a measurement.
{"formula": "K2PbSnTe4", "space_group": "I-42m", "property": "Mössbauer parameters", "of": {"nucleus": "119Sn"}, "method": {"name": "r²SCAN+rVV10", "program": "dft", "known_error": "In our tests its isomer shifts missed 27 measured ones by 0.12 mm/s on average, and its splittings were typically a quarter off, and too large for tin(II)."}, "notes": ["The parameters are for atoms at rest. Velocities are for the γ ray of 23.87 keV. The splitting has the sign of eQVzz, for the excited level's tabulated quadrupole moment Q of −132 mb (Stone, IAEA, INDC(NDS)-0833, 2021).", "The isomer shift is against CaSnO₃ or SnO₂, from the density at the nucleus by a straight line that is fitted to the measured shifts of 27 sites. How well it ranks similar crystals hasn't been tested.", "Spin–orbit coupling is left out, which can move the gradients at and beside Pb, Sn and Te. In our tests it moved some heavy elements' by next to nothing, and Bi's in Bi₂Se₃ by over half.", "The remaining notes are on the crystal's structure and ground state.", "Without spin–orbit coupling, the gap in r²SCAN+rVV10 of a compound of Pb, Bi or Po can be far wider than the real one, as it is in PbTe and Bi₂Te₃.", "With spin–orbit coupling a gap in r²SCAN+rVV10 is usually too narrow, so it needn't be nearer the real one than the gap without."], "structure": {"cell": {"a": 8.52, "c": 7.802}, "sites": [["K", "4c", 0, 0.5, 0], ["Pb", "2a", 0, 0, 0], ["Sn", "2b", 0, 0, 0.5], ["Te", "8i", 0.1859, 0.1859, 0.2873]], "relaxed_in": "r²SCAN+rVV10", "starting_structure": "a calculated one from the Alexandria database"}, "values": {"sites": {"Sn": {"isomer_shift_mm_per_s": 1.84, "quadrupole_splitting_mm_per_s": 0.11, "Vzz_1e21_V_per_m2": -1.38, "asymmetry": 0, "Vzz_axis": "along c"}}}, "ground_state": {"method": "r²SCAN+rVV10", "program": "dft", "energy_above_hull_meV_per_atom": 12, "magnetic_order": "none"}, "notes_on_the_results": {"notes": ["By Löwdin's projections, Sn's valence shell holds 1.38 s and 2.28 p electrons, of which the p orbital along the axis of Vzz holds 0.75 electrons, and the two across it 0.76 each on average. These counts move charge from anions to cations, so they compare only between sites with like neighbours, and to about 0.03 electron. In our tests an imbalance of under 0.2 electron followed the gradient poorly. In a few test crystals an s electron was worth about +3.6 mm/s of shift, and a p electron −0.4."]}, "run_times": {"this_property": ["r²SCAN+rVV10 single point with electric field gradients (8 atoms, 144 k-points): 23 s on 4 vCPUs (Intel Xeon).", "r²SCAN+rVV10 single point (8 atoms, 144 k-points): 23 s on 4 vCPUs (Intel Xeon).", "Together these used 3.1 vCPU-minutes."]}}